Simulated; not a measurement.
{"formula": "C19H12N2O2", "space_group": "C222_1", "property": "refractive index and optical absorption", "method": {"name": "r²SCAN+rVV10 by independent particles, moved to HSE06's gap, without excitons, local fields, phonons or spin–orbit coupling", "program": "dft", "known_error": "In our tests on three crystals of molecules or rare-gas atoms the refractive index was 6 to 9% too high, partly because their relaxed cells are denser than the measured ones."}, "notes": ["Local fields, which are strong in a molecule or a molecular ion, would lower the index most along its bonds, and can halve the birefringence, though they hardly changed a carbonate's.", "The onsets rest on HSE06's gap, which is too narrow in such crystals, and leave out excitons, which lower a real edge and so take back much of that error, or reverse it. In our two tests, that gap lay 0.3 and 0.4 eV above the measured edge of absorption.", "The remaining notes are on the crystal's structure and ground state.", "In a crystal of molecules, the gap in r²SCAN+rVV10 was typically 35 to 45% narrower than by G₀W₀ in our tests."], "structure": {"cell": {"a": 3.772, "b": 22.708, "c": 15.586}, "sites": [["C", "4b", 0, 0.1672, 0.25], ["C", "8c", 0.0067, 0.3173, 0.35], ["C", "8c", 0.0451, 0.366, 0.2042], ["C", "8c", 0.0569, 0.3226, 0.0617], ["C", "8c", 0.1304, 0.2579, 0.325], ["C", "8c", 0.1323, 0.0751, 0.1844], ["C", "8c", 0.1387, 0.1361, 0.181], ["C", "8c", 0.1734, 0.4183, 0.1677], ["C", "8c", 0.1864, 0.3744, 0.0273], ["C", "8c", 0.2527, 0.0777, 0.581], ["H", "8c", 0.0109, 0.2849, 0.0208], ["H", "8c", 0.1441, 0.0371, 0.5555], ["H", "8c", 0.2258, 0.4559, 0.2086], ["H", "8c", 0.2433, 0.0495, 0.1318], ["H", "8c", 0.2435, 0.3767, 0.9592], ["H", "8c", 0.253, 0.1588, 0.1268], ["O", "8c", 0.1884, 0.2712, 0.8739], ["N", "4b", 0, 0.0443, 0.25], ["N", "4b", 0, 0.2306, 0.25]], "relaxed_in": "r²SCAN+rVV10", "starting_structure": "a measured one from the Crystallography Open Database"}, "values": {"refractive_index_at_long_wavelengths": 1.87, "electronic_permittivity": 3.5, "refractive_index_at_589_nm": 1.94, "refractive_index_at_589_nm_by_polarisation": {"along a": 1.64, "along b": 2.05, "along c": 2.1}, "birefringence_at_long_wavelengths": 0.39, "birefringence_at_589_nm": 0.454, "abbe_number": 16, "onset_of_direct_absorption_at_1_per_μm_eV": 3.63, "onset_above_band_gap_eV": 0.01, "onset_of_direct_absorption_at_10_per_μm_eV": 4.1, "direct_absorption_at_589_nm_per_μm": 0, "efficiency_of_an_ideal_solar_cell_0.5_μm_thick_by_direct_absorption_percent": 0.6}, "ground_state": {"method": "r²SCAN+rVV10", "program": "dft", "energy_above_hull_meV_per_atom": 230, "magnetic_order": "none"}, "notes_on_the_results": {"notes": ["Every transition is moved up by 0.73 eV, which makes the least direct gap 3.62 eV, as in HSE06. That is also its band gap.", "The transition across r²SCAN+rVV10's least direct gap, at Γ, is weak: its Kane energy 2|p|²/m is 0.12 eV, as a mean over polarisations (0.00 along a, 0.37 along b and 0.00 along c). That is summed over the 2 transitions within about 0.03 eV of the lowest. The first transition at that point whose mean Kane energy is 1 eV or more lies 0.60 eV higher.", "Some polarisation reaches 1 per μm at 3.62 eV, and at 4.07 eV all of them do, a spread of 0.45 eV. By axis, it is first reached at 4.07 eV along a, 3.62 eV along b and 4.03 eV along c.", "Up to 11 eV, the mean ε₂, smoothed by 0.1 eV, has peaks of 5.7 at 4.8 eV, 4.2 at 6.0 eV and 2.5 at 7.0 eV."]}, "run_times": {"this_property": ["HSE06 single point with band energies (70 atoms, 20 k-points, bands at 4 k-points): 66 s on 32 vCPUs (Intel Xeon).", "r²SCAN+rVV10 single point with independent-particle optics (70 atoms, 40 k-points, 20-point k-mesh for the optics, 275 bands, k·p interpolation between the k-points): 53 s on 16 vCPUs (AMD EPYC).", "r²SCAN+rVV10 single point with independent-particle optics (70 atoms, 40 k-points, 1 k-point for the optics, 97 empty bands): 40 s on 16 vCPUs (AMD EPYC).", "Together these used 60 vCPU-minutes."]}}